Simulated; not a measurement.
{"formula": "SrCaF4", "space_group": "R-3m", "property": "surface energy and band edges", "of": {"face": "(0 1 -1 2)", "termination": "2 F, with SrCa at 0.81 Å beneath it as cut"}, "method": {"name": "r²SCAN on a slab, with HSE06 for the band edges that are marked so", "program": "dft", "known_error": "In our tests on ten faces, ionisation energies were on average 0.4 eV off in HSE06 and 0.8 in r²SCAN, and up to 1.1 and 1.7 too low (MgO), and seven faces' affinities 0.3 and 0.4 eV off on average, and up to 0.9 and 1.2; the surface energy is untested."}, "notes": ["The band edges are the crystal's own, and leave out the face's states in the gap.", "The cut breaks 7.3 Ca–F (2.41 Å) and 7.3 Sr–F (2.47 Å) bonds per nm², for the two new faces together.", "The slab is bare and stoichiometric. A learned potential (PET-OMat) chose its cut and starting positions, from which r²SCAN relaxed it, with its middle held. A reconstruction may have been missed.", "The remaining notes are on the crystal's structure and ground state.", "The gap of a halide in r²SCAN is typically 25 to 35% too narrow, by our tests."], "caution": "Some of these results are doubtful; see the notes after them.", "structure": {"cell": {"a": 3.979, "c": 19.408}, "sites": [["Sr", "3a", 0, 0, 0], ["Ca", "3b", 0, 0, 0.5], ["F", "6c", 0, 0, 0.1292], ["F", "6c", 0, 0, 0.3794]], "relaxed_in": "r²SCAN", "starting_structure": "a calculated one from the Alexandria database", "slab": {"atoms": 42, "thickness_A": 22.7, "surface_cell": {"a": 3.98, "b": 6.87, "gamma": 90.0}}}, "values": {"surface_energy_J_per_m2": 0.43, "ionisation_energy_eV": 8.24, "electron_affinity_eV": 0.62, "ionisation_energy_hse06_eV": 9.29, "electron_affinity_hse06_eV": 0.26, "gap_at_face_eV": 7.22, "filled_surface_states_above_valence_top_eV": 0.2, "empty_surface_states_below_conduction_bottom_eV": 0.2, "tensile_surface_stress_averaged_over_directions_N_per_m": 1.4, "outer_atoms_move_out_from_slab_middle_A": {"F": {"least": -0.1, "greatest": 0.03}}}, "ground_state": {"method": "r²SCAN", "program": "dft", "energy_above_hull_meV_per_atom": 15, "magnetic_order": "none"}, "notes_on_the_results": {"notes": ["The lowest of the face's empty states lies only 0.81 eV under the vacuum level, and so may reach well outside the face.", "The gap is wider than any in our tests, so the band edges may be off by more than in those."]}, "run_times": {"this_property": ["The learned potential PET-OMat, first guess at the structure, which DFT may not use (6 atoms): 10 s on 4 vCPUs (AMD EPYC).", "The learned potential PET-OMat, screening and relaxations of candidate slabs, 3 runs (at most 128 atoms): from 42 s (1 face) to 4.6 min (13 faces) on 16 vCPUs (AMD EPYC), summing to 6.6 min.", "r²SCAN relaxation in a fixed cell, 4 runs (cell with vacuum): from 13 s (30 atoms, 15 k-points, 4 steps) to 29 s (42 atoms, 10 k-points, 5 steps) on 16 vCPUs (AMD EPYC), summing to 81 s.", "r²SCAN relaxation in a fixed cell, 2 runs (25 k-points, cell with vacuum): 13 s (12 atoms, 4 steps) and 16 s (18 atoms, 3 steps) on 4 vCPUs (AMD EPYC).", "r²SCAN single point, 10 runs: from 6 s (6 atoms, 144 k-points) to 34 s (30 atoms, 18 k-points, cell with vacuum) on 4 vCPUs (AMD EPYC), summing to 2.4 min.", "r²SCAN single point, 4 runs (18 k-points, cell with vacuum): from 16 s to 35 s (both of those: 42 atoms) on 16 vCPUs (AMD EPYC), summing to 1.8 min.", "r²SCAN single point with band energies, 2 runs (42 atoms, 18 k-points, cell with vacuum): 48 s (bands at 26 k-points) and 97 s (bands at 32 k-points) on 16 vCPUs (AMD EPYC).", "r²SCAN single point with band energies, 3 runs: from 4 s (6 atoms, 64 k-points, bands at 1 k-point) to 22 s (18 atoms, 36 k-points, bands at 16 k-points, cell with vacuum) on 4 vCPUs (AMD EPYC), summing to 31 s.", "HSE06 single point with band energies (6 atoms, 64 k-points, bands at 1 k-point): 8 s on 16 vCPUs (AMD EPYC).", "HSE06 single point, 3 runs (cell with vacuum): from 16 s (12 atoms, 16 k-points) to 49 s (30 atoms, 8 k-points) on 16 vCPUs (AMD EPYC), summing to 96 s.", "Together these used 3.9 vCPU-hours.", "These runs were for 3 cuts of its faces together."]}}